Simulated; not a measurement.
{"formula": "MgTi2O5", "space_group": "Cmcm", "property": "a calculation that gave no result", "of": {"calculation": "a search for hops corrected by DFT", "settings": {"ion": "O", "by": "vacancy", "directions": 1}}, "method": {"name": "a search for hops corrected by DFT, for the crystal as relaxed in r²SCAN", "program": "UPET 0.3.1, and the DFT code"}, "notes": ["The remaining notes are on the crystal's structure and ground state.", "In a wide-gap oxide of Ti, V, Nb, Ta, Mo or W, the gap in r²SCAN is typically 0 to 15% below the measured edge of absorption, by our tests."], "structure": {"cell": {"a": 3.728, "b": 9.724, "c": 10.015}, "sites": [["Mg", "4c", 0, 0.196, 0.25], ["Ti", "8f", 0, 0.1328, 0.5672], ["O", "4c", 0, 0.7833, 0.25], ["O", "8f", 0, 0.0465, 0.113], ["O", "8f", 0, 0.3137, 0.0623]], "relaxed_in": "r²SCAN", "starting_structure": "a calculated one from the Materials Project"}, "ground_state": {"method": "r²SCAN", "program": "dft", "energy_above_hull_meV_per_atom": 0, "magnetic_order": "none"}, "notes_on_the_results": {"notes": ["No barrier is given for O by vacancies, since DFT didn't settle the saddle in 10 steps from the learned potential's structure. The search ran in the learned potential PET-MAD, in a supercell of 80 atoms that repeats every 9.7 Å, with the crystal's lattice held. The vacancy is made by removing O²⁻, against a uniform background charge. As the potential relaxes it in this supercell, without DFT, the vacancy is lowest at O2. It is 0.34 eV higher at O1 and 0.47 eV higher at O3. In r²SCAN, O2 is the lowest, and O1 is 0.42 eV higher and O3 is 0.51 eV higher. Energies are counted from the vacancy's lowest form, and the potential's values, in the same supercell, are in brackets. Those come from structures that the potential relaxed and DFT didn't. The vacancy's hop calculated in r²SCAN is one from O2 to O2, of 2.74 Å along c, with its saddle at 0.92 eV (0.57). DFT's steps broke off before they had settled the saddle at 0.92 eV, so that energy is only the last step's, and is no result. The potential's own energies, on structures that it relaxed and DFT didn't, give 0.57 eV in this supercell. Taken as they stand, DFT's give a path along c at 0.92 eV. That figure comes from a run that broke down, so it is no result. The path also needs 1 other kind of hop, with a lower saddle, which only the potential calculated. The potential's own figures are also in doubt, since the top of a hop that may decide the barrier changes from 0.57 to 0.25 eV between supercells of 80 and 320 atoms. Within one search, any second potential only recalculates the energies, with no atom moved, and its figures aren't given here."]}, "run_times": {"this_calculation": ["The learned potential PET-MAD, relaxations and nudged elastic bands for a vacancy's hops (79 atoms, at least 9 paths, minima and saddles relaxed again with 319 atoms): 13 min on 16 vCPUs (AMD EPYC).", "The learned potential PET-MAD, finite-difference Hessian to precondition DFT's steps, 4 runs (79 atoms): 61 to 83 s each on 4 vCPUs, summing to 4.5 min.", "r²SCAN single point, 17 runs (79 atoms, 1 k-point, charged cell): 27 to 41 s each on 4 vCPUs (AMD EPYC), summing to 9.9 min.", "Together these used 4.4 vCPU-hours."]}}